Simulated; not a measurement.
{"material": "Cmcm YGe(010) on Pm-3m SrTl(110)", "family": "joints between two conductors", "design": {"substrate": "SrTl", "film": "YGe", "fit": 1}, "method": "One abrupt interface between two stoichiometric slabs in vacuum, at 0 K, with the film strained to the substrate. Indices are on the axes of each space group's standard setting. Each crystal was relaxed beforehand in r²SCAN+rVV10 in VASP. The learned potential PET-MAD ranked its faces and endings, and with D3 chose the arrangement, and but for magnetic metals and some other magnets set the film's thinning and inner displacements and each slab's far face, which DFT holds as they are. r²SCAN+rVV10 in our DFT code (PAW, 480 eV, dipole correction) relaxed up to 6 Å on each side of the interface, and the same atoms of each slab alone, for up to three pairs of endings. The values are those of the pair with the highest work of separation less the cost of its two cuts, which is the potential's less what the bare slabs gain in DFT.", "check_against_measurements": {"summary": "The works were compared with published values for 30 pairs. The 6 pairs of solid elements, whose values rest on estimated surface energies, were 0.27 J/m² off (root mean square), but the 24 of a metal on a carbide, nitride or boride, mostly measured as liquid drops and then raised by 28% (the median by which the solid metals' calculated surface energies exceed their liquids' measured surface tensions), were 1.3 J/m² too high on average, and their differences hardly beat predicting none (1.15 against 1.26 J/m²). The work functions of 41 faces, nearly all of elements, were 0.31 eV off, and 0.11 eV too low on average. Works between other compounds, and the distance, are unchecked. About a fifth of the library was added after this comparison: most of its magnets, ordered alloys and semimetals, every crystal of over 24 atoms, and those with Pr, Nd or a noble gas.", "properties": {"work of separation": {"bar": "missed, with an error in a change of 1.18 J/m², against a bar of 0.45 and 1.44 for predicting no change", "least_change_taken_as_resolved": "1.45 J/m²"}, "contact potential": {"bar": "missed, with an error in a change of 0.41 eV, against a bar of 0.30 and 0.82 for predicting no change", "least_change_taken_as_resolved": "0.45 eV"}}}, "warnings": ["Nothing tests how far the two crystals would react in time, or whether this interface could be grown. Other faces, endings or oxygen contents can give very different values."], "substrate": {"formula": "SrTl", "space_group": "Pm-3m", "lattice_lengths_A": [4.033, 4.033, 4.033], "face": "(110)", "cells_in_the_ending": 1, "outer_planes_before_relaxing": "SrTl, SrTl at 2.9 Å", "on_the_relaxed_bare_face": "each element's outermost atom lies at a depth of 0.0 Å for Sr and 0.2 Å for Tl", "bare_work_function_eV": 3.17}, "film": {"formula": "YGe", "space_group": "Cmcm", "lattice_lengths_A": [4.276, 10.685, 3.942], "face": "(010)", "cells_in_the_ending": 1, "outer_planes_before_relaxing": "Ge, Y at 0.6 Å, Y at 3.0 Å", "on_the_relaxed_bare_face": "each element's outermost atom lies at a depth of 0.0 Å for Ge and 0.2 Å for Y", "note": "The lattice lengths are the unstrained crystal's, and the bare levels the strained film's.", "bare_work_function_eV": 4.39}, "fit": "4 cells of YGe(010) on 3 of SrTl(110), with [001] along [001], in 69.0 Å² and 78 atoms; the film is strained by +2.3% and +0.0% in the plane and −0.2% along its normal", "values": {"work_of_separation_J_per_m2": 1.39, "shortest_distance_across_A": 2.71, "contact_potential_eV": 1.22}, "standard_errors": {}, "definitions": {"work_of_separation_J_per_m2": "The energy to part the interface into two relaxed slabs, with the film still strained.", "shortest_distance_across_A": "The shortest distance between an atom of the substrate and one of the film.", "contact_potential_eV": "The film's work function less the substrate's, on the bare faces that join."}, "search": ["the learned potential PET-MAD, with D3's dispersion, relaxed 32 placings of 2 pairs of endings, and has a work of separation of 1.45 J/m² for this one", "SrTl ends, before relaxing and in one cell of its face, in SrTl, SrTl at 2.9 Å", "YGe ends, before relaxing and in one cell of its face, in Ge, Y at 0.6 Å, Y at 3.0 Å"], "other_endings": ["in the same DFT with YGe ending in Y, Ge at 0.6 Å, Ge at 2.4 Å, Y at 3.0 Å, which ranks 0.12 J/m² behind: contact potential −0.59 eV and work of separation 1.24 J/m², with a bare work function of 2.58 eV for YGe and Y–Tl nearest across (its joined cell's furthest atom, of Tl, moved 0.58 Å)"], "bonding": "shortest distance across 2.71 Å (Ge–Tl, the film's atom first); contacts within 1.17 times their covalent radii and 0.7 Å of both atoms' shortest: Ge–Tl 4.3 per nm² at 2.71–2.89 Å, Ge–Sr 8.7 per nm² at 3.30–3.48 Å, Y–Sr 5.8 per nm² at 3.35–3.76 Å, Y–Tl 5.8 per nm² at 3.42–3.47 Å", "structure": {"cell_A": [[4.033, 0.0, 0.0], [0.0, 17.111, 0.0], [0.0, 0.0, 43.2]], "symbols": "Sr Tl Sr Tl Sr Tl Sr Tl Sr Tl Sr Tl Sr Tl Sr Tl Sr Tl Sr Tl Sr Tl Sr Tl Sr Tl Sr Tl Sr Tl Ge Y Y Ge Ge Y Y Ge Ge Y Y Ge Ge Y Y Ge Ge Y Y Ge Ge Y Y Ge Ge Y Y Ge Ge Y Y Ge Ge Y Y Ge Ge Y Y Ge Ge Y Y Ge Ge Y Y Ge", "substrate_atoms": 30, "positions_from_the_learned_potential_A": [[4.03, 0.01, 7.58], [2.01, 2.87, 7.79], [4.03, 2.85, 10.58], [2.02, 0.0, 10.4], [0.0, 0.0, 13.38], [2.02, 2.85, 13.38], [4.03, 2.84, 16.3], [2.01, 17.04, 16.16], [4.0, 16.86, 19.01], [1.98, 2.85, 19.15], [4.03, 5.71, 7.58], [2.01, 8.57, 7.79], [4.03, 8.56, 10.58], [2.02, 5.71, 10.4], [0.0, 5.7, 13.38], [2.02, 8.56, 13.38], [0.01, 8.58, 16.23], [2.01, 5.75, 16.15], [4.01, 5.94, 18.99], [2.03, 8.71, 19.23], [4.03, 11.42, 7.58], [2.01, 14.28, 7.79], [4.03, 14.26, 10.58], [2.02, 11.41, 10.4], [0.0, 11.41, 13.38], [2.02, 14.26, 13.38], [0.0, 14.2, 16.24], [2.02, 11.39, 16.05], [0.02, 11.39, 18.88], [2.03, 14.07, 19.22], [0.06, 0.66, 35.62], [2.08, 15.63, 35.39], [0.07, 0.66, 32.81], [2.09, 15.63, 32.19], [0.07, 15.63, 30.43], [2.09, 0.66, 29.86], [0.07, 15.63, 27.48], [2.09, 13.5, 26.91], [0.07, 0.64, 25.16], [2.09, 15.62, 24.51], [0.05, 13.57, 21.97], [2.07, 15.78, 21.57], [0.06, 13.49, 35.62], [2.08, 11.36, 35.39], [0.07, 13.49, 32.81], [2.09, 11.36, 32.19], [0.07, 11.36, 30.43], [2.09, 13.5, 29.86], [0.07, 11.36, 27.48], [2.09, 9.22, 26.91], [0.07, 13.49, 25.05], [2.08, 11.36, 24.45], [0.05, 9.15, 21.97], [2.06, 11.36, 21.52], [0.06, 9.22, 35.62], [2.08, 7.08, 35.39], [0.07, 9.22, 32.81], [2.09, 7.08, 32.19], [0.07, 7.08, 30.43], [2.09, 9.22, 29.86], [0.07, 7.08, 27.48], [2.09, 4.94, 26.91], [0.07, 9.23, 25.05], [2.09, 7.09, 24.51], [0.09, 4.84, 22.21], [2.07, 6.95, 21.57], [0.06, 4.94, 35.62], [2.08, 2.8, 35.39], [0.07, 4.94, 32.81], [2.09, 2.8, 32.19], [0.07, 2.8, 30.43], [2.09, 4.94, 29.86], [0.07, 2.8, 27.48], [2.09, 0.66, 26.91], [0.07, 4.97, 25.15], [2.09, 2.8, 24.61], [0.09, 0.76, 22.24], [2.11, 2.79, 21.86]], "relaxed_positions_A": [[4.03, 0.01, 7.58], [2.01, 2.87, 7.79], [4.03, 2.85, 10.58], [2.02, 0.0, 10.4], [0.0, 0.0, 13.38], [2.02, 2.85, 13.38], [4.04, 2.84, 16.33], [2.02, 17.04, 16.18], [4.04, 16.91, 19.01], [2.01, 2.85, 19.16], [4.03, 5.71, 7.58], [2.01, 8.57, 7.79], [4.03, 8.56, 10.58], [2.02, 5.71, 10.4], [0.0, 5.7, 13.38], [2.02, 8.56, 13.38], [0.01, 8.58, 16.28], [2.02, 5.76, 16.17], [4.04, 5.89, 19.0], [2.04, 8.66, 19.25], [4.03, 11.42, 7.58], [2.01, 14.28, 7.79], [4.03, 14.26, 10.58], [2.02, 11.41, 10.4], [0.0, 11.41, 13.38], [2.02, 14.26, 13.38], [0.01, 14.22, 16.28], [2.02, 11.39, 16.09], [0.02, 11.39, 18.95], [2.04, 14.13, 19.23], [0.05, 0.66, 35.63], [2.07, 15.63, 35.4], [0.06, 0.66, 32.82], [2.08, 15.63, 32.21], [0.06, 15.63, 30.44], [2.08, 0.66, 29.87], [0.06, 15.63, 27.49], [2.08, 13.5, 26.92], [0.06, 0.63, 25.15], [2.08, 15.61, 24.5], [0.05, 13.57, 21.98], [2.07, 15.78, 21.58], [0.05, 13.49, 35.63], [2.07, 11.35, 35.4], [0.06, 13.49, 32.82], [2.08, 11.36, 32.21], [0.06, 11.36, 30.44], [2.08, 13.5, 29.87], [0.06, 11.36, 27.49], [2.08, 9.22, 26.92], [0.06, 13.49, 25.06], [2.08, 11.36, 24.48], [0.05, 9.16, 21.98], [2.06, 11.36, 21.58], [0.05, 9.22, 35.63], [2.07, 7.08, 35.4], [0.06, 9.22, 32.82], [2.08, 7.08, 32.21], [0.06, 7.08, 30.44], [2.08, 9.22, 29.87], [0.06, 7.08, 27.49], [2.08, 4.94, 26.92], [0.06, 9.23, 25.06], [2.08, 7.1, 24.5], [0.06, 4.85, 22.2], [2.07, 6.94, 21.57], [0.05, 4.94, 35.63], [2.07, 2.8, 35.4], [0.06, 4.94, 32.82], [2.08, 2.8, 32.21], [0.06, 2.8, 30.44], [2.08, 4.94, 29.87], [0.06, 2.8, 27.49], [2.08, 0.66, 26.92], [0.06, 4.97, 25.14], [2.08, 2.8, 24.61], [0.06, 0.75, 22.23], [2.07, 2.79, 21.86]], "largest_force_eV_per_A": 0.026}, "run_times": ["structure search with the learned potential PET-MAD and D3 (78 atoms): 93 s on 16 vCPUs (AMD EPYC).", "r²SCAN+rVV10 relaxation of a slab in our DFT code, 3 runs (30 to 78 atoms): 39 to 116 s each on 16 vCPUs (AMD EPYC).", "r²SCAN+rVV10 single point of a slab in our DFT code, 3 runs (30 to 78 atoms): 36 to 127 s each on 16 vCPUs (AMD EPYC).", "r²SCAN+rVV10 relaxation of a slab in our DFT code, 2 runs (48 to 78 atoms): 131 to 335 s each on 16 vCPUs (AMD EPYC).", "r²SCAN+rVV10 single point of a slab in our DFT code, 2 runs (48 to 78 atoms): 225 to 560 s each on 16 vCPUs (AMD EPYC, Intel Xeon)."]}